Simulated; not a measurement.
{"formula": "CaAg2SiSe4", "space_group": "I222", "property": "point defect", "of": {"defect": "Ag vacancy"}, "method": {"name": "r²SCAN+rVV10 supercell at one k-point, searched from several starting structures in PBEsol, corrected for its size, and set against HSE06's band edges", "program": "VASP 6.6.1, with our DFT code for the band edges and the permittivity, and pydefect 0.10.1 for the correction"}, "notes": ["Charges from +1 to −1 were calculated, in a supercell of 48 atoms whose images lie 10.4 Å apart. There, at one mean-value k-point, away from Γ, VASP relaxed seven defect structures with PBEsol, and then, with r²SCAN+rVV10, the best at each charge that the defect held. A relaxation stops, often at its first step in the second functional, once it is predicted to gain under 4 meV more in the first or 8 meV in the second, and that gain is counted. One that runs out of steps may have up to 50 meV left. The size correction (after Kumagai and Oba) uses a static permittivity of 11.0 to 18.7 by axis.", "The remaining notes are on the crystal's structure and ground state.", "r²SCAN+rVV10 puts Cu's and Ag's filled d levels too high, so such a compound's gap is typically 0.6 to 1.1 eV too narrow, and can close."], "caution": "Some of these results are doubtful; see the notes after them.", "structure": {"cell": {"a": 7.099, "b": 7.331, "c": 7.322}, "sites": [["Ag", "4g", 0, 0.2983, 0], ["Ca", "2b", 0.5, 0, 0], ["Si", "2c", 0, 0, 0.5], ["Se", "8k", 0.1851, 0.1773, 0.318]], "relaxed_in": "r²SCAN+rVV10", "starting_structure": "a calculated one, made by putting other elements into a structure from the Materials Project or the Crystallography Open Database and relaxing it with the learned potential PET-OMat"}, "values": {"host_band_gap_eV": 0.8, "stable_charges": [0, -1], "transition_levels": [{"charges": "0/-1", "above_valence_band_eV": 0.02, "below_conduction_band_eV": 0.78, "kind": "shallow acceptor"}], "formation_energy_with_fermi_level_at_valence_band_top_eV": {"0": -0.7, "-1": -0.68}, "formation_energy_with_fermi_level_in_mid_gap_eV": -1.08, "growth_for_these_energies": {"favours_the_defect": "most", "chemical_potentials_from_elements_at_0_K_eV": {"Ag": -0.24}, "in_equilibrium_with": ["the phases into which the crystal would decompose, in its place", "elemental Se", "solid SiSe₂ (structure by analogy)", "solid Ag₈SiSe₆ from Alexandria"]}, "opposite_growth": {"chemical_potentials_from_elements_at_0_K_eV": {"Ag": 0.0}, "in_equilibrium_with": ["the phases into which the crystal would decompose, in its place", "elemental Ag"], "adds_to_formation_energy_eV": 0.24}}, "ground_state": {"method": "r²SCAN+rVV10", "program": "our DFT code", "energy_above_hull_meV_per_atom": 42, "magnetic_order": "none"}, "notes_on_the_results": {"notes": ["Its formation energy is below zero at every Fermi level, so either the crystal takes up this defect in bulk, or a competing phase that would limit it isn't listed.", "Aligned by the mean electrostatic potential, HSE06's valence-band top lies 0.30 eV below r²SCAN+rVV10's, and its conduction-band bottom 0.18 eV above r²SCAN+rVV10's, whose gap is 0.32 eV with the supercell's settings. Unless it is said below, a deep level stays put while those edges move, so its depth changes by that edge's shift.", "The level (0/−1) is shallow: no deeper state of its hole was found by a search that began in PBEsol, and a hydrogen-like model with a calculated band mass of 0.32 free-electron masses binds it by roughly 0.02 eV.", "At a charge of −1, its 4 nearest Se (at first 2.61 to 2.82 Å away) move about 0.1 Å inwards, and its nearest Ag (at first 2.96 Å away) moves about 0.1 Å outwards.", "These energies put the crystal 42 meV per atom above its competing phases of other formulas, so it is taken as level with them, which narrows the chemical potentials' range or fixes them."], "on_the_method": {"known_error": "This sort of defect wasn't checked systematically, but donors' levels deeper than 0.1 eV were 0.4 eV from measured ones on average, and anion vacancies' 0.6 eV; formation energies were 0.5 eV off for Schottky and Frenkel pairs, nearly all in halides, and a like calculation of neutral oxygen vacancies was 0.8 eV off."}}, "run_times": {"this_property": ["Our DFT code, r²SCAN single point, 2 runs (8 atoms): 9 s (4×4×4 k-mesh) and 13 s (192 k-points) on 4 vCPUs (AMD EPYC).", "Our DFT code, r²SCAN single point with band energies, 2 runs (8 atoms, 108 k-points): 13 s (bands at 8 k-points) and 32 s (bands at 102 k-points) on 4 vCPUs (AMD EPYC).", "Our DFT code, HSE06 single point, 2 runs (8 atoms, 96 k-points): 8.1 to 8.9 min each on 16 vCPUs.", "Our DFT code, r²SCAN single point with band energies (8 atoms, 108 k-points, bands at 4 k-points): 13 s on 4 vCPUs (AMD EPYC).", "Our DFT code, r²SCAN DFPT Γ-point phonons, permittivity and Born charges with their ground state (8 atoms, 108 k-points, 500-point k-mesh for the density and further k-points of its own for the field's response): 3.3 min on 4 vCPUs (AMD EPYC 9R45).", "pydefect, finite-size charge corrections, 6 runs: 2 s each on 4 vCPUs, summing to 12 s.", "Its runs, timed or not, include those on the perfect crystal, and any on an element, but not those behind its hull of competing phases."]}}